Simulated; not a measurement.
{"material": "amorphous Si₅₅La₂₆Zr₁₉ oxynitride with 35% N", "nominal_atomic_percent": {"La": 10.03, "N": 21.49, "O": 39.92, "Si": 21.22, "Zr": 7.33}, "how_its_cells_were_made": "The learned potential PET-MAD-S 1.6 cooled 6 melts of about 99 atoms (starting temperature 3700 to 4300 K) at 82 to 94 K/ps, with its pressure corrected to DFT's, to 45% of their starting temperature, and then to 300 K in a few ps. VASP, in r²SCAN+rVV10 without spin, then relaxed each glass's atoms and volume at 0 K. Springs kept the hot anions from pairing. So fast a quench leaves more disorder than a real glass has, and the composition may really crystallise or unmix.", "cells": 6, "density": {"method": "The volume that VASP's r²SCAN+rVV10 gave after the learned potential's quench.", "known_error": "It was 4% from the measured density (root mean square) in 45 oxide glasses and dense films.", "g_per_cm3": 4.37}, "thermal_conductivity": {"method": "Calculated by the harmonic theory of Allen and Feldman, in r²SCAN+rVV10 without spin, by our plane-wave PAW DFT code. That relaxed each cell's atoms again at its volume, to 0.003 eV/Å, and found its force constants by perturbation theory, at 500 eV and Γ. They were interpolated to 4×4×4 wavevectors, with the long-ranged forces of the Born charges. A mode's diffusivity sums its couplings to the others by the heat flux, and we gave that sum's delta function a Gaussian's standard deviation of 1.3 to 1.4 meV, which is four spacings of the lower half of the modes. The modes have Bose–Einstein statistics, and the structure is frozen at every temperature. Anharmonicity, the long free paths of sound waves, any electrons' heat and a film's interfaces are left out.", "known_error": "It usually reads low, and it failed its check on films. For about 55 bulk oxide glasses at room temperature, it gave a median 0.8 of the measured value, and 0.65 to 1.1 for eight in ten. About a quarter of those were measured as diffusivities, which we multiplied by our own heat capacities. For 19 oxide and nitride films the median was 0.8 too, but that range was 0.5 to 1.6, and it predicted the changes between one laboratory's films no better than assuming none. In–Zn and In–Ga–Zn oxides read 0.45 to 0.75, and no oxide of Hf or Zr could be checked. Other temperatures are nearly unchecked, and the cold values can be much lower still, as Si₃N₄'s was at 100 K.", "numerical_tests": "In tests on three to fourteen oxide cells each, other k-points, a higher cutoff or HSE06 moved the value at 300 K by under 2%. Twice the atoms moved Al₂O₃'s by 2%, and SiO₂'s by −1 ± 8%. VASP's force constants, with our own sum, agreed within 3% in two cells.", "cautions": ["Some of these results are doubtful; see the notes after them."], "at_300_k_w_per_m_k": 0.711, "its_standard_error_over_the_cells": 0.01, "by_cell_at_300_k_w_per_m_k": {"1": 0.734, "2": 0.721, "3": 0.654, "4": 0.706, "5": 0.751, "6": 0.701}, "thermal_diffusivity_at_300_k_mm2_per_s": 0.351, "by_temperature_w_per_m_k": {"100 K": 0.357, "150 K": 0.491, "200 K": 0.588, "250 K": 0.658, "300 K": 0.711, "400 K": 0.782, "500 K": 0.825, "600 K": 0.852}, "notes_on_the_results": {"cautions": ["In cell 6, some interpolated modes away from Γ are imaginary, and are left out."]}}, "minimum_thermal_conductivity": {"method": "Cahill and Pohl's formula, for comparison, with the speeds of sound from Voigt's averages of VASP's r²SCAN+rVV10 elastic constants. For those a learned potential proposed how the ions follow a strain.", "known_error": "For about 75 oxides and nitrides, the value at 300 K was a median 1.0 times the measured one, and 0.7 to 1.6 for eight in ten. Such cells' Young's moduli average about a fifth under the measured ones, so the speeds are probably a tenth low.", "longitudinal_and_transverse_speeds_km_per_s": [5.77, 3.02], "at_300_k_w_per_m_k": 1.0, "at_high_temperature_w_per_m_k": 1.1}, "thermodynamics": {"method": "Our harmonic sums over the same r²SCAN+rVV10 modes of our DFT code, at constant volume.", "known_error": "They weren't checked against measurements. They leave out anharmonicity, expansion, the glass transition and the configurational entropy.", "heat_capacity_j_per_g_k": {"100 K": 0.183, "150 K": 0.277, "200 K": 0.353, "250 K": 0.414, "300 K": 0.463, "400 K": 0.534, "500 K": 0.578, "600 K": 0.608}, "vibrational_entropy_at_300_k_j_per_k_and_mole_of_atoms": 17.1, "zero_point_energy_mev_per_atom": 86.0}, "vibrations": {"method": "Our sums over the same harmonic r²SCAN+rVV10 modes and Allen–Feldman diffusivities of our DFT code, with the cells pooled. A participation ratio is 1 where all atoms share a mode's energy equally.", "known_error": "They weren't checked against measurements. In four cells of various glasses, VASP's wavenumbers agreed within about 5 cm⁻¹ (root mean square). So small a cell describes the lowest band poorly, and overstates a localised mode's participation ratio.", "columns": ["per cent of the modes", "their mean diffusivity in mm²/s", "per cent of the conductivity at 300 K", "their mean participation ratio at Γ", "per cent of the infrared intensity at Γ, by the Born charges of every cell"], "by_wavenumber_per_cm": {"0 to 100": [8.2, 0.59, 20.5, 0.15, 1.1], "100 to 200": [15.0, 0.431, 26.3, 0.32, 4.7], "200 to 300": [14.2, 0.345, 18.5, 0.4, 7.1], "300 to 400": [12.6, 0.31, 13.1, 0.4, 8.4], "400 to 500": [11.3, 0.288, 9.5, 0.37, 10.8], "500 to 600": [8.8, 0.269, 5.9, 0.32, 9.4], "600 to 700": [5.4, 0.168, 1.8, 0.22, 6.2], "700 to 800": [5.4, 0.117, 1.0, 0.15, 8.6], "800 to 900": [6.7, 0.147, 1.2, 0.16, 18.9], "900 to 1000": [7.2, 0.218, 1.5, 0.17, 15.2], "1000 to 1100": [3.9, 0.206, 0.6, 0.11, 6.7], "1100 to 1200": [1.2, 0.089, 0.1, 0.04, 2.5], "1200 to 1300": [0.1, 0.054, 0.0, 0.02, 0.3]}}, "dielectric_response": {"method": "Perturbation theory in r²SCAN+rVV10 by our DFT code, on a shifted 2×2×2 mesh, with the ions' part from the harmonic modes at Γ. One soft mode can dominate that part in a cell, so these are medians over every cell.", "known_error": "These weren't themselves checked against measurements. In 356 oxide cells both constants were a median 2% above those of a method in VASP, whose static constant erred by about 25% against measured oxides. That one was 1.6 to 1.8 times too high for five of nine films with much La or Zr, and only 0.4 to 0.6 of the four highest measured constants, those of Nb₂O₅, SrTa₂O₆, LaLuO₃ and a bismuth borate.", "electronic_dielectric_constant": 3.91, "static_dielectric_constant": 14.4, "mean_born_charges_e": {"La": 4.13, "N": -2.55, "O": -2.23, "Si": 3.26, "Zr": 4.53}}, "run_times": ["r²SCAN+rVV10 relaxation, perturbation theory with a field and Allen–Feldman sums in our DFT code, 6 runs (96 to 101 atoms): 415 to 622 s each on 16 vCPUs (AMD EPYC)."]}